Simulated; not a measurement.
{"formula": "CaMnB2O5", "space_group": "P2_1/c", "property": "magnetic ground state among collinear orders", "method": {"name": "r²SCAN+U (U = 1.7 eV on Mn)", "program": "dft", "known_error": "On oxides and halides with a U in our tests, it told rightly whether a magnet has a net moment or is an antiferromagnet in 158 of 184, missed measured ordered moments by 0.3 μB on average, and gave an order to 10 of 11 that really have none. Its competing phases and elements may have used one too. Put on one zero, their energies agreed within 0.13 meV per atom in nine of ten, but about one magnetic run in fifty ended in another state."}, "notes": ["The moments are spins alone, and a site's is that within a sphere whose radius is about 0.4 of its atom's shortest bond.", "A label such as Mn1 counts that element's sites, in the structure's order.", "In our tests on oxides of divalent Mn or Ni, the gap in r²SCAN with a U was mostly too narrow, by up to 1.8 eV."], "caution": "Some of these results are doubtful; see the notes after them.", "values": {"magnetic_order": "antiferromagnetic", "kind_of_order_is_decided_in_this_method": true, "net_moment_μB_per_formula_unit": 0.0, "site_moments_μB": {"Mn1": [4.23, -4.23], "Mn2": [4.25, -4.25]}, "list_of_orders": [{"order": "the ground state's order (spins opposed in all of the Mn2–Mn2 pairs at 3.95 Å, all of the Mn1–Mn1 pairs at 3.96 Å, all of the Mn1–Mn2 pairs at 4.06 Å, all at 4.12 Å, all at 6.19 Å and all at 6.24 Å)", "energy_meV_per_magnetic_atom": -21}, {"order": "spins opposed in all of the Mn2–Mn2 pairs at 3.95 Å, all of the Mn1–Mn1 pairs at 3.96 Å, all of the Mn1–Mn2 pairs at 4.06 Å, all at 4.12 Å, all at 6.19 Å and none at 6.24 Å", "energy_meV_per_magnetic_atom": -21}, {"order": "spins opposed in all of the Mn2–Mn2 pairs at 3.95 Å, all of the Mn1–Mn1 pairs at 3.96 Å, all of the Mn1–Mn2 pairs at 4.06 Å, all at 4.12 Å, none at 6.19 Å and all at 6.24 Å", "energy_meV_per_magnetic_atom": -21}, {"order": "parallel spins", "energy_meV_per_magnetic_atom": 0}]}, "structure": {"cell": {"a": 12.429, "b": 11.401, "c": 5.655, "beta": 102.37}, "sites": [["Ca", "4e", 0.0881, 0.1274, 0.1491], ["Ca", "4e", 0.4066, 0.6178, 0.3753], ["Mn", "4e", 0.2372, 0.6284, 0.7493], ["Mn", "4e", 0.2648, 0.129, 0.7538], ["B", "4e", 0.0104, 0.6193, 0.8506], ["B", "4e", 0.1715, 0.6234, 0.1995], ["B", "4e", 0.3296, 0.1145, 0.2907], ["B", "4e", 0.4918, 0.1254, 0.6285], ["O", "4e", 0.0565, 0.6264, 0.1024], ["O", "4e", 0.0658, 0.5752, 0.6889], ["O", "4e", 0.092, 0.1658, 0.724], ["O", "4e", 0.2138, 0.6952, 0.3879], ["O", "4e", 0.2391, 0.5522, 0.1032], ["O", "4e", 0.2677, 0.19, 0.3935], ["O", "4e", 0.2802, 0.0434, 0.1049], ["O", "4e", 0.408, 0.6774, 0.8095], ["O", "4e", 0.438, 0.0874, 0.7997], ["O", "4e", 0.4445, 0.1117, 0.3778]], "relaxed_in": "r²SCAN+U (U = 1.7 eV on Mn)", "starting_structure": "a calculated one from the Materials Project"}, "ground_state": {"method": "r²SCAN+U", "program": "dft", "energy_above_hull_meV_per_atom": 0}, "notes_on_the_results": {"notes": ["By their coarse meshes of k-points, the list's energies can be several meV off.", "Spins are opposed in all of the Mn2–Mn2 pairs at 3.95 Å and in all of the Mn1–Mn1 pairs at 3.96 Å. The spins form alternating (1 0 −1) layers, 2.7 Å apart.", "This is the lowest state found from 55 collinear starts. The list's distances and energies, per Mn, are from rougher runs with fewer k-points, on the structure relaxed from parallel spins. With the full k-points, and relaxed only where that promised a gain, this state lies 21 meV per Mn below parallel spins. Relaxing this order promised next to no gain, so its structure is the one to which the parallel start relaxed. The list leaves out further states, from −21 up."]}}